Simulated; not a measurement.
{"formula": "Sr2InGaS5", "space_group": "Cmc2_1", "property": "large polarons", "method": {"name": "r²SCAN, by Fröhlich's model and Feynman's solution of it, from the band masses, the Born charges and the vibrations at Γ", "program": "dft", "known_error": "In our tests on six simple semiconductors and halides, the electrons' coupling lay within 20% of the value that follows from measurements in five (listed by Devreese, arXiv:cond-mat/0004497) and was half of it in CuCl (whose measured phonon we took from memory), and holes, edges of d or f bands and compounds of Pb, Bi or Po weren't tested."}, "notes": ["Spin–orbit coupling is left out. Where an edge is made of the levels of In, other than s levels, it can change that carrier's mass severalfold, and the other values change with the mass.", "Masses are in electron masses, at the polar phonons' energy from each band edge, and α is the Fröhlich coupling. The model leaves out short-range forces, which can trap a carrier whatever its α.", "Here k is in the reciprocal vectors of the cell that is given.", "The remaining notes are on the crystal's structure and ground state.", "The gap in r²SCAN is typically 20 to 30% too narrow, by our tests."], "values": {"electron_frohlich_coupling": 2.0, "electron_polaron_binding_meV": 58, "electron_polaron_mass_m_e": 0.71, "hole_frohlich_coupling": 3.08, "hole_polaron_binding_meV": 91, "hole_polaron_mass_m_e": 3.4, "mean_longitudinal_polar_phonon_meV": 29}, "structure": {"cell": {"a": 3.868, "b": 18.013, "c": 12.096}, "sites": [["Sr", "4a", 0, 0.1134, 0], ["Sr", "4a", 0, 0.1227, 0.3698], ["In", "4a", 0, 0.2186, 0.6521], ["Ga", "4a", 0, 0.4399, 0.2379], ["S", "4a", 0, 0.0471, 0.6324], ["S", "4a", 0, 0.2854, 0.0081], ["S", "4a", 0, 0.3171, 0.2971], ["S", "4a", 0, 0.3557, 0.6814], ["S", "4a", 0, 0.4979, 0.4005]], "relaxed_in": "r²SCAN", "starting_structure": "a calculated one from the Alexandria database"}, "ground_state": {"method": "r²SCAN", "program": "dft", "energy_above_hull_meV_per_atom": 20, "magnetic_order": "none"}, "notes_on_the_results": {"notes": ["ε∞ is 5.43 and ε₀ is 14.6, and 1/ε∞ − 1/ε₀, as a mean over directions, is 0.116. The longitudinal polar modes that screen most lie between 11 and 42 meV. One mean stands for them only roughly.", "Electrons, at the zone-boundary point k = (0, 1, 0): the conductivity mass is 0.44, and α uses ⟨√m⟩² = 0.55. Summed over the polar modes, α is 2.00, and with a mean phonon of 28 meV the length √(ħ/2mω) is 15.7 Å. The polaron is bound by 57.6 meV, and its mass is 0.71. With the band's anisotropy, the coupling adds to the polaron's mass, to first order, as α = 2.48 would in a round band. By direction and band, the masses run from about 0.20 to 1.7 or more, so one mass stands for them only roughly.", "Holes, at Γ: the conductivity mass is 1.7, and α uses ⟨√m⟩² = 1.4, over 2 bands. Summed over the polar modes, α is 3.08, and with a mean phonon of 28 meV the length √(ħ/2mω) is 9.9 Å. The polaron is bound by 91.5 meV, and its mass is 3.4. The bands' mixing, which is left out, would make the polaron heavier. By direction and band, the masses run from about 0.26 to 3.0 or more, so one mass stands for them only roughly. The band is no ellipsoid, and by a rough estimate its warping could change the polaron's mass by a tenth to a fifth.", "Each band within 0.12 eV of an edge is calculated out to 0.4 Å⁻¹ from it, and interpolated smoothly between the calculated directions. The conductivity mass is from the carriers' mean squared speed in those bands, by Boltzmann's weights. Their kT is set to two fifths of the phonons' energy, so that a parabolic band's current would be carried at that energy.", "For the coupling and the range of masses, a band is taken as a parabola in each direction, which understates α and the polaron's mass where it flattens further out. Where it doesn't reach the phonons' energy, the parabola is fitted where it comes nearest to that, and is rough. In the coupling, a split-off band counts by its Boltzmann factor at 300 K, or is left out if it's over 0.04 eV away and flat in some direction. A polaron's mass is the conductivity mass times the factor that Feynman's whole solution gives for the ellipsoid that best fits its band."]}, "run_times": {"this_property": ["r²SCAN DFPT Γ-point phonons, permittivity and Born charges with their ground state (18 atoms, 40 k-points, further k-points of its own for the field's response): 1.9 min on 16 vCPUs (Intel Xeon).", "r²SCAN single point with band energies, 2 runs (18 atoms, 24 k-points, bands at 56 k-points): 12 to 21 s each on 16 vCPUs.", "Together these used 40 vCPU-minutes."]}}